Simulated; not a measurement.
{"formula": "Ru2VGa", "space_group": "Fm-3m", "property": "Raman spectrum", "method": {"name": "harmonic modes at Γ, from force constants by perturbation theory in r²SCAN", "program": "The DFT code, with our own scripts for the modes and their symmetries", "known_error": "In our tests on 8 metals, half of 23 measured Raman lines were met within 2.1%, but three were 13 to 15% off."}, "notes": ["The lines' areas aren't calculated.", "The k-points can move a metal's low modes far: in our tests a denser mesh raised one by half in one metal, and made a large imaginary one real in another."], "caution": "Some of these results are doubtful; see the notes after them.", "structure": {"cell": {"a": 5.973}, "sites": [["Ru", "8c", 0.25, 0.25, 0.25], ["V", "4a", 0, 0, 0], ["Ga", "4b", 0.5, 0.5, 0.5]], "relaxed_in": "r²SCAN", "starting_structure": "a calculated one from the Materials Cloud three-dimensional crystals database, as copied in the data set Massive Atomic Diversity"}, "values": {"lines_allowed_by_symmetry": 1, "strongest_line_cm-1": 252, "strongest_line_percent_of_area": null, "strongest_line_efficiency_1e-9_per_cm_per_sr": null, "total_efficiency_1e-9_per_cm_per_sr": null, "lines": [{"frequency_cm-1": 252, "symmetry": "T2g", "kinetic_energy_and_motion": "Ru 100%"}], "optical_modes_by_where_symmetry_allows_them": {"Raman": "T2g", "infrared": "2T1u"}}, "ground_state": {"method": "r²SCAN", "program": "dft", "energy_above_hull_meV_per_atom": 0, "magnetic_order": "none"}, "notes_on_the_results": {"notes": ["In r²SCAN the crystal has no gap, so any laser would be in resonance.", "A separate calculation of its harmonic spectrum, by frozen waves, found no imaginary mode at its own wavevectors."]}, "run_times": {"this_property": ["r²SCAN DFPT Γ-point phonons with their ground state (4 atoms, 16×16×16 k-mesh): 2.0 min on 16 vCPUs (AMD EPYC)."]}}